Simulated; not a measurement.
{"title": "First ligand exchange, on hydroxylated monoclinic HfO₂(-111), with 2.3 terminal OH and 2.3 bridging OH per nm²: GaCl₃ monomer binds at O–H and loses Cl as HCl", "sort": "first ligand exchange", "process": "Steps of this sort occur in a precursor's half-cycle of atomic layer deposition. These molecules and this surface are one of many combinations that were calculated for comparison, and need not be a working process.", "equation": "O–H* + GaCl₃ → O–GaCl₂* + HCl", "notation": "A star marks what is bound to the surface. GaCl₃ arrives as a monomer. Such compounds can form dimers or chains, and the energies leave out what it takes to part those.", "surface": "hydroxylated monoclinic HfO₂(-111), with 2.3 terminal OH and 2.3 bridging OH per nm²", "molecules": ["GaCl₃, gallium trichloride", "HCl, hydrogen chloride"], "series": [{"series": "on several surfaces: GaCl₃ monomer binds at X–H and loses Cl as HCl", "what_changes": "the surface", "here": "hydroxylated monoclinic HfO₂(-111), with 2.3 terminal OH and 2.3 bridging OH per nm²"}, {"series": "on hydroxylated monoclinic HfO₂(-111), with 2.3 terminal OH and 2.3 bridging OH per nm²: MCl₃ binds at O–H and loses Cl as HCl", "what_changes": "the central atom M", "here": "Ga (monomer)"}, {"series": "on hydroxylated monoclinic HfO₂(-111), with 2.3 terminal OH and 2.3 bridging OH per nm²: GaL₃ binds at O–H and loses L as HL", "what_changes": "the ligand L", "here": "Cl (monomer)"}], "method": {"slab": "The slab was cut from the bulk crystal, with 3 trilayers, of which the lowest is held. Water was split on it, at places that were sought with the learned potential PET-MAD and ranked in r²SCAN+rVV10. Its back has the same ending, which is held too. The cell has r²SCAN+rVV10's own lattice constants. A terminal OH can lean over to bridge two Hf at almost no change of energy, so an adsorbate can move it. On the like face of ZrO₂ every OH is bridging. For this record DFT relaxed all but the 45 held atoms of the slab's 126 (Hf₃₆H₁₂O₇₈), in a periodic cell of 11.87 by 12.09 Å at 114° (1.31 nm²) that is 27.5 Å high. Any DFT that went into making the slab beforehand, as for its lattice constants, was done in our DFT code, another plane-wave PAW code.", "dft": "Plane-wave PAW DFT in VASP 6.6.1, with a cutoff of 500 eV, the Γ point alone, Gaussian smearing of 0.01 eV and a dipole correction. Each gas is one molecule in a box, at the same cutoff. The PAW datasets are VASP's Cl_h, Ga_d, H_GW, Hf_sv_GW and O_GW_new, whose projectors are applied in real space on slabs. Structures were converged on r²SCAN+rVV10's own forces, to 0.03 eV/Å unless a doubt says otherwise, by our optimiser, in which a learned potential only chooses the next point. Each energy is then a single point from a fresh start, with its total moment held at a whole number. Where a closed shell on a slab had orbitals that polarise easily, or a narrow gap, a start with opposed moments was tried too, and a triplet if that won, if the gap was narrow or, in r²SCAN+rVV10, if one atom had filled and empty levels close together. A molecule with a small gap was tried at other total moments. Other methods began from r²SCAN+rVV10's moments, and on a slab kept an open shell's total. The lowest state is given, and that search can miss a lower one. The values in HSE06-D3(BJ), rev-vdW-DF2 and RPBE are such single points on r²SCAN+rVV10's structures, and not those methods' own minima or saddles. RPBE has no dispersion term, so can put a state that dispersion binds, as it does a large adsorbed molecule, far too high. Short launches in RPBE start each run, seed its spins, and print the charges of r²SCAN+rVV10's orbitals, which they then hold still. Their energies and forces, of which VASP can warn, aren't used.", "search": "Paths were searched with the potential PET-MAD (PET-MAD-S 1.6, learned from r²SCAN without spin), with D3(BJ) added. From 26 choices of reacting atoms it relaxed 206 poses with the bonds half made, tried to climb from 35 of them to saddles, and drove the bonds from 20 other starts, and found 25 paths, repeats included. The choices were of these sorts: at an OH bonded to one Hf, with that group's own hydrogen; at an OH bonded to two Hf, with that group's own hydrogen; at an OH bonded to two Hf, with the proton of a neighbour, an OH bonded to one Hf; at an OH bonded to one Hf, with the proton of a neighbour, an OH bonded to two Hf; at an O atom bonded to three Hf, with the proton of a neighbour, an OH bonded to two Hf; at an O atom bonded to three Hf, with the proton of a neighbour, an OH bonded to one Hf; at an OH bonded to one Hf, with that group's own hydrogen, from a start that also touches an O atom bonded to three Hf; at an OH bonded to two Hf, with that group's own hydrogen, from a start that also touches an OH bonded to one Hf; and 2 more. A second learned potential made 160 further searches for saddles and relaxed 200 poses of the adsorbed gas. 7 of the lowest paths were then tried in DFT. The record gives one that runs downhill from the gas if there is one, and otherwise the lowest, preferring those without side reactions. Each saddle has a negative curvature in DFT, and was followed down on both sides. A lower path, or another reaction altogether, may exist. Any barrier between the gas and the path's start wasn't searched for in DFT.", "zero_point_terms": "They are harmonic, from the vibrations of 11 atoms at and around the reacting bonds, with all the others held. Each is for r²SCAN+rVV10's own states, and needn't suit a method whose value is between others. DFT's are from central differences of 0.03 Å, which soften the turning of an X–H, so that a free H₂'s or HF's reads up to about 200i cm⁻¹. "}, "known_errors": ["This sort of step missed our check against measurements. Against 4 measured apparent activation energies, of silanes with silica's OH and of water with Al–CH₃, with zero-point terms added, r²SCAN+rVV10 was off by 0.27 eV on average (31% of their mean size), and too low in 2. On the same structures the error was 0.26 eV (30%) in HSE06-D3(BJ), 0.28 eV (33%) in rev-vdW-DF2, 0.48 eV (56%) in RPBE. Of 5 differences over 0.3 eV between those cases, r²SCAN+rVV10 had the right sign in 3, and was off by 0.45 eV (55%) on average. One reference was measured in supercritical CO₂, and one is our slope through two measured rates. No barrier of a metal precursor, or on a nitride, was checked. As a rough test of energies, one molecule's ligand exchanges in r²SCAN+rVV10 released this share of a whole cycle's measured heat, which includes the film's condensation: 72% for Al₂O₃. These checks, and any counts of repeated searches, are from calculations in our DFT code, another code. On our DFT code's structures for 81 cases, VASP's barriers and energies differed from that code's by a mean 0.016 eV in r²SCAN+rVV10 (1.4% of their mean size), by 0.009 eV or less in HSE06-D3(BJ) and RPBE (under 1%), and by 0.031 eV in rev-vdW-DF2 (3%). In the 38 quickest of 64 cases that were repeated whole, r²SCAN+rVV10's values differed by a median 0.013 eV (1%). But three of those searches ended with another path or site, and had values up to fourfold, or 1.5 eV, apart.", "In 97 random steps of this kind, searched with one potential, a second search with twice the tries found a path more than 0.1 eV lower, or one with no barrier, in 16, where barriers averaged 0.9 eV. Three slower ones hadn't ended, and neither search can find a mechanism that wasn't among its routes.", "In our DFT code, a finer k-mesh moved barriers and reaction energies by under 0.01 eV on average (under 1%), and by 0.17 eV at most.", "Energies are electronic ones, extrapolated to no smearing, with no zero-point, thermal or entropy terms and no spin–orbit coupling. They hold for this slab and coverage, and the slab's size wasn't varied for this case."], "doubts": ["Some of these results are doubtful; see the notes after them."], "reacting_bonds": {"site_and_mechanism": "at an OH bonded to two Hf, with that group's own hydrogen, from a start that also touches an OH bonded to one Hf", "bonds_to_form": ["H119–Cl129", "Ga127–O116"], "bonds_to_break": ["O116–H119"], "pairs_that_the_search_drew_together": ["Ga127–O122"], "bonds_free_to_break_or_stay": ["Ga127–Cl129"]}, "outcome": "Two saddles were found on the path. The path's largest rise is from the adsorbed complex to the products apart.", "values": [{"quantity": "barrier", "definition": "The energy of saddle 1 less that of the adsorbed complex. It's the path's largest rise from a minimum to a later saddle. The path itself starts 0.67 eV above the latter, and no barrier between those two was calculated.", "eV": {"r²SCAN+rVV10": 1.33, "HSE06-D3(BJ)": 1.35, "rev-vdW-DF2": 1.26, "RPBE": 1.21}, "agreement": "The slab's 3 methods with dispersion span 0.09 eV, or 7% of r²SCAN+rVV10's value.", "zero_point_term_to_add_eV": {"r²SCAN+rVV10": -0.05}}, {"quantity": "saddle's energy from the gas", "definition": "The energy of saddle 1 less that of the reactants apart. It's negative where the saddle lies below the gas's level.", "eV": {"r²SCAN+rVV10": -1.42, "HSE06-D3(BJ)": -1.47, "rev-vdW-DF2": -1.08, "RPBE": 0.12}, "agreement": "The slab's 3 methods with dispersion agree on the sign, and span 0.39 eV, or 27% of r²SCAN+rVV10's value. RPBE, without dispersion, has the opposite sign to r²SCAN+rVV10.", "zero_point_term_to_add_eV": {"r²SCAN+rVV10": 0.0}}, {"quantity": "reverse barrier, out of an earlier well", "definition": "The energy of saddle 1 less that of intermediate 1. It's the largest such rise on the way back from the path's end. Intermediate 1 comes before the step's own change is complete, and from the path's end back to it the largest rise is only 0.03 eV in r²SCAN+rVV10.", "eV": {"r²SCAN+rVV10": 0.83, "HSE06-D3(BJ)": 0.86, "rev-vdW-DF2": 0.77, "RPBE": 0.61}, "agreement": "The slab's 3 methods with dispersion span 0.09 eV, or 11% of r²SCAN+rVV10's value.", "zero_point_term_to_add_eV": {"r²SCAN+rVV10": -0.07}}, {"quantity": "largest rise", "definition": "Each method's own largest rise from one state to a later one, between the reactants and the products, among the states that it calculated. In r²SCAN+rVV10 it's from the adsorbed complex to the products apart.", "eV": {"r²SCAN+rVV10": 1.44, "HSE06-D3(BJ)": 1.41, "rev-vdW-DF2": 1.28, "RPBE": 1.21}, "agreement": "The slab's 3 methods with dispersion span 0.16 eV, or 11% of r²SCAN+rVV10's value.", "zero_point_term_to_add_eV": {"r²SCAN+rVV10": -0.14}}, {"quantity": "adsorption energy", "definition": "The energy of the adsorbed complex less that of the reactants apart. It's negative where the gas binds, before it reacts. Places near the reacting sites were searched, and DFT also began from the lowest pose of a separate search over the whole face.", "eV": {"r²SCAN+rVV10": -2.75, "HSE06-D3(BJ)": -2.81, "rev-vdW-DF2": -2.34, "RPBE": -1.09}, "agreement": "The slab's 3 methods with dispersion agree on the sign, and span 0.47 eV, or 17% of r²SCAN+rVV10's value. RPBE, without dispersion, has the same sign as r²SCAN+rVV10.", "zero_point_term_to_add_eV": {"r²SCAN+rVV10": 0.05}}, {"quantity": "reaction energy", "definition": "The energy of the products apart less that of the reactants apart. It's negative where the step releases energy. The surface after was relaxed from this path's end, and may not be in its lowest form.", "eV": {"r²SCAN+rVV10": -1.32, "HSE06-D3(BJ)": -1.41, "rev-vdW-DF2": -1.07, "RPBE": -0.39}, "agreement": "The slab's 3 methods with dispersion agree on the sign, and span 0.34 eV, or 26% of r²SCAN+rVV10's value. RPBE, without dispersion, has the same sign as r²SCAN+rVV10.", "zero_point_term_to_add_eV": {"r²SCAN+rVV10": -0.09}}, {"quantity": "reaction energy before anything leaves", "definition": "The energy of the path's end less that of the reactants apart.", "eV": {"r²SCAN+rVV10": -1.94, "HSE06-D3(BJ)": -2.0, "rev-vdW-DF2": -1.59, "RPBE": -0.26}, "agreement": "The slab's 3 methods with dispersion agree on the sign, and span 0.41 eV, or 21% of r²SCAN+rVV10's value. RPBE, without dispersion, has the same sign as r²SCAN+rVV10.", "zero_point_term_to_add_eV": {"r²SCAN+rVV10": -0.03}}, {"quantity": "desorption energy of what leaves", "definition": "The energy of the products apart less that of the path's end. It includes the surface's relaxation afterwards, and no barrier to it was searched for.", "eV": {"r²SCAN+rVV10": 0.62, "HSE06-D3(BJ)": 0.59, "rev-vdW-DF2": 0.53, "RPBE": -0.13}, "agreement": "The slab's 3 methods with dispersion agree on the sign, and span 0.09 eV, or 15% of r²SCAN+rVV10's value. RPBE, without dispersion, has the opposite sign to r²SCAN+rVV10.", "zero_point_term_to_add_eV": {"r²SCAN+rVV10": -0.06}}], "rate_constants": {"about": "log₁₀ of rates in s⁻¹ over one saddle at one site, by harmonic transition-state theory. Each takes its method's energies, and r²SCAN+rVV10's quantum vibrations of the atoms that the zero-point terms cover, with those under 50 cm⁻¹ raised to that. The spread is that of the methods with dispersion. It isn't the whole error, since tunnelling, other paths, anharmonic motion and the other atoms' entropy are left out. None is given where a barrier is too low for the theory, or from a molecule that the method binds by under 3kT. They haven't been checked against measurements, and aren't rates of growth or etching.", "tables": [{"of": "From the adsorbed complex over saddle 1. The molecule can desorb instead, so this doesn't rank gases by how readily they react. The products lie above this saddle, so the whole step can be far slower.", "rates": [{"celsius": 100, "log10_per_second": {"r²SCAN+rVV10": -4.9, "HSE06-D3(BJ)": -5.1, "rev-vdW-DF2": -3.9, "RPBE": -3.2}, "spread_in_decades": 1.2}, {"celsius": 200, "log10_per_second": {"r²SCAN+rVV10": -1.2, "HSE06-D3(BJ)": -1.4, "rev-vdW-DF2": -0.5, "RPBE": 0.1}, "spread_in_decades": 0.9}, {"celsius": 300, "log10_per_second": {"r²SCAN+rVV10": 1.1, "HSE06-D3(BJ)": 1.0, "rev-vdW-DF2": 1.8, "RPBE": 2.2}, "spread_in_decades": 0.8}, {"celsius": 400, "log10_per_second": {"r²SCAN+rVV10": 2.8, "HSE06-D3(BJ)": 2.6, "rev-vdW-DF2": 3.3, "RPBE": 3.7}, "spread_in_decades": 0.7}]}, {"of": "Backwards from intermediate 1 over saddle 1.", "rates": [{"celsius": 100, "log10_per_second": {"r²SCAN+rVV10": 2.1, "HSE06-D3(BJ)": 1.7, "rev-vdW-DF2": 3.0, "RPBE": null}, "spread_in_decades": 1.3}, {"celsius": 200, "log10_per_second": {"r²SCAN+rVV10": 4.3, "HSE06-D3(BJ)": 4.0, "rev-vdW-DF2": 5.0, "RPBE": null}, "spread_in_decades": 1.0}, {"celsius": 300, "log10_per_second": {"r²SCAN+rVV10": 5.7, "HSE06-D3(BJ)": 5.5, "rev-vdW-DF2": 6.3, "RPBE": null}, "spread_in_decades": 0.8}, {"celsius": 400, "log10_per_second": {"r²SCAN+rVV10": 6.7, "HSE06-D3(BJ)": 6.5, "rev-vdW-DF2": 7.2, "RPBE": null}, "spread_in_decades": 0.7}]}]}, "notes": ["A separate search over sites and conformers found no product of this equation alone that lies more than 0.05 eV below this path's.", "HSE06-D3(BJ)'s exact exchange is on VASP's coarser grid (PRECFOCK = Fast). "], "states": {"about": "All of these are r²SCAN+rVV10's, unless a key names another method. An atom's number is its place in the cell, and a bonded neighbour is any atom within about 1.3 times the sum of the covalent radii, which at a saddle can be a mere contact. Energies count from the surface before the step, with any arriving gas far away. An imaginary wavenumber is from DFT's curvature along a direction that the optimiser's model gave, so its size is roughly a lower limit. Stiff vibrations are the harmonic ones above 1300 cm⁻¹, of the atoms around the reacting bonds alone. A slab's gap and edges are those of the whole thin slab at its k-points, surface states and underside included, so they aren't the material's own. Where a molecule has no bound empty level, its LUMO is a state of its box. The dipole is the whole cell's, and is positive where its positive end is on top. Bader's charges are from VASP's smooth valence density, in basins that critic2 found, and in tests lay up to 0.23 e from those of our DFT code (about 6% of Si's, and 10% of H's). ", "in_order": [{"state": "the surface before the step", "is": "a minimum", "lengths_Å": {"O116–H119": 1.0}, "stiff_vibrations_per_cm": [3115, 3812], "bonded_neighbours_Å": {"O116": "H119 1.00, Hf107 2.12, Hf91 2.16", "H119": "O116 1.00", "O122": "H125 0.96, Hf98 2.04"}, "bader_charges_e": {"O116": -1.35, "H119": 0.68, "O122": -1.29}, "gap_eV": {"r²SCAN+rVV10": 4.84, "HSE06-D3(BJ)": 5.93}, "band_edges_from_the_vacuum_eV": {"r²SCAN+rVV10": {"highest_filled": -7.02, "lowest_empty": -2.18}, "HSE06-D3(BJ)": {"highest_filled": -7.75, "lowest_empty": -1.82}}, "dipole_e_Å": 0.01}, {"state": "the arriving gas", "is": "a molecule of GaCl₃", "lengths_Å": {"Ga127–Cl129": 2.1}, "bonded_neighbours_Å": {"Ga127": "Cl130 2.10, Cl128 2.10, Cl129 2.10", "Cl129": "Ga127 2.10"}, "bader_charges_e": {"Ga127": 1.57, "Cl129": -0.52}, "homo_lumo_gap_eV": {"r²SCAN+rVV10": 5.63, "HSE06-D3(BJ)": 6.59}}, {"state": "the adsorbed complex", "is": "a minimum off the path, the lowest that was found with the gas whole, which may lie at another site", "energy_eV": -2.75, "lengths_Å": {"Ga127–Cl129": 2.14, "Ga127–O122": 1.86, "Cl130–Hf106": 2.74}, "stiff_vibrations_per_cm": [3487, 3759], "bonded_neighbours_Å": {"Hf106": "O84 2.05, O94 2.06, O117 2.14, O86 2.15, O111 2.17, O112 2.22, Cl130 2.74", "O122": "H125 0.98, Ga127 1.86, Hf98 2.16", "Ga127": "O122 1.86, Cl129 2.14, Cl128 2.21, Cl130 2.23", "Cl129": "Ga127 2.14", "Cl130": "Ga127 2.23, Hf106 2.74"}, "bader_charges_e": {"Hf106": 2.66, "O122": -1.34, "Ga127": 1.71, "Cl129": -0.59, "Cl130": -0.6, "sum over the atoms from the gas": -0.07}, "gap_eV": {"r²SCAN+rVV10": 4.82, "HSE06-D3(BJ)": 5.91}, "dipole_e_Å": -0.43, "other_bonds_since_the_reactants": "Hf101–Cl128 and Hf106–Cl130 formed"}, {"state": "the path's start", "is": "a minimum", "energy_eV": -2.09, "lengths_Å": {"H119–Cl129": 2.47, "Ga127–O116": 3.13, "O116–H119": 0.97, "Ga127–O122": 1.9, "Ga127–Cl129": 2.17}, "other_bonds_since_the_reactants": "Hf107–Cl130 formed"}, {"state": "saddle 1", "is": "a saddle", "energy_eV": -1.42, "lengths_Å": {"H119–Cl129": 1.72, "Ga127–O116": 1.92, "O116–H119": 1.08, "Ga127–O122": 1.95, "Ga127–Cl129": 2.79}, "angles_deg": {"O116–H119–Cl129": 151, "Ga127–Cl129–H119": 52, "H119–O116–Ga127": 89, "Cl129–Ga127–O116": 68}, "stiff_vibrations_per_cm": [1983, 3719], "bonded_neighbours_Å": {"O116": "H119 1.08, Ga127 1.92, Hf91 2.15, Hf107 2.26", "H119": "O116 1.08", "O122": "H125 0.97, Ga127 1.95, Hf98 2.17", "Ga127": "O116 1.92, O122 1.95, Cl128 2.13, Cl130 2.22, Cl129 2.79", "Cl129": "Ga127 2.79"}, "bader_charges_e": {"O116": -1.33, "H119": 0.61, "O122": -1.3, "Ga127": 1.76, "Cl129": -0.7}, "gap_eV": {"r²SCAN+rVV10": 4.03, "HSE06-D3(BJ)": 4.99}, "dipole_e_Å": -0.7, "other_bonds_since_the_reactants": "Hf107–Cl130 formed"}, {"state": "intermediate 1", "is": "a minimum", "energy_eV": -2.25, "lengths_Å": {"H119–Cl129": 2.28, "Ga127–O116": 1.92, "O116–H119": 1.0, "Ga127–O122": 1.86, "Ga127–Cl129": 4.28}, "stiff_vibrations_per_cm": [3159, 3699], "bonded_neighbours_Å": {"O116": "H119 1.00, Ga127 1.92, Hf91 2.25, Hf107 2.37", "H119": "O116 1.00", "O122": "H125 0.97, Ga127 1.86, Hf98 2.22", "Ga127": "O122 1.86, O116 1.92, Cl128 2.12, Cl130 2.19", "Cl129": "Hf100 2.53"}, "bader_charges_e": {"O116": -1.37, "H119": 0.69, "O122": -1.32, "Ga127": 1.76, "Cl129": -0.71}, "gap_eV": {"r²SCAN+rVV10": 4.28, "HSE06-D3(BJ)": 5.27}, "dipole_e_Å": -0.44, "other_bonds_since_the_reactants": "Hf100–Cl129 and Hf107–Cl130 formed"}, {"state": "saddle 2", "is": "a saddle", "energy_eV": -1.91, "lengths_Å": {"H119–Cl129": 1.44, "Ga127–O116": 1.86, "O116–H119": 1.45, "Ga127–O122": 1.88, "Ga127–Cl129": 3.78}, "angles_deg": {"O116–H119–Cl129": 179, "Ga127–Cl129–H119": 29, "H119–O116–Ga127": 103, "Cl129–Ga127–O116": 48}, "imaginary_wavenumber_per_cm": 273, "stiff_vibrations_per_cm": [3713], "bonded_neighbours_Å": {"O116": "Ga127 1.86, Hf91 2.15, Hf107 2.26", "H119": "Cl129 1.44", "O122": "H125 0.97, Ga127 1.88, Hf98 2.21", "Ga127": "O116 1.86, O122 1.88, Cl128 2.12, Cl130 2.21", "Cl129": "H119 1.44, Hf100 2.82"}, "bader_charges_e": {"O116": -1.29, "H119": 0.47, "O122": -1.3, "Ga127": 1.76, "Cl129": -0.53}, "gap_eV": {"r²SCAN+rVV10": 4.71, "HSE06-D3(BJ)": 5.81}, "dipole_e_Å": -0.38, "other_bonds_since_the_reactants": "Hf100–Cl129 and Hf107–Cl130 formed"}, {"state": "the path's end", "is": "a minimum", "energy_eV": -1.94, "lengths_Å": {"H119–Cl129": 1.32, "Ga127–O116": 1.83, "O116–H119": 1.97, "Ga127–O122": 1.88, "Ga127–Cl129": 4.05}, "stiff_vibrations_per_cm": [2463, 3718], "bonded_neighbours_Å": {"O116": "Ga127 1.83, Hf91 2.10, Hf107 2.19", "H119": "Cl129 1.32", "O122": "H125 0.97, Ga127 1.88, Hf98 2.20", "Ga127": "O116 1.83, O122 1.88, Cl128 2.13, Cl130 2.22", "Cl129": "H119 1.32, Hf100 2.91"}, "bader_charges_e": {"O116": -1.31, "H119": 0.4, "O122": -1.3, "Ga127": 1.76, "Cl129": -0.39}, "gap_eV": {"r²SCAN+rVV10": 4.8, "HSE06-D3(BJ)": 5.91}, "dipole_e_Å": -0.3, "other_bonds_since_the_reactants": "Hf100–Cl129 and Hf107–Cl130 formed"}, {"state": "the surface after the step", "is": "a minimum", "lengths_Å": {"Ga127–O116": 1.82, "Ga127–O122": 1.89}, "stiff_vibrations_per_cm": [3723], "bonded_neighbours_Å": {"O116": "Ga127 1.82, Hf91 2.05, Hf107 2.15", "O122": "H125 0.97, Ga127 1.89, Hf98 2.19", "Ga127": "O116 1.82, O122 1.89, Cl128 2.13, Cl130 2.22"}, "bader_charges_e": {"O116": -1.29, "O122": -1.3, "Ga127": 1.77}, "gap_eV": {"r²SCAN+rVV10": 4.82, "HSE06-D3(BJ)": 5.93}, "band_edges_from_the_vacuum_eV": {"r²SCAN+rVV10": {"highest_filled": -7.4, "lowest_empty": -2.58}, "HSE06-D3(BJ)": {"highest_filled": -8.15, "lowest_empty": -2.22}}, "dipole_e_Å": -0.29, "other_bonds_since_the_reactants": "Hf107–Cl130 formed"}, {"state": "the leaving gas", "is": "a molecule of HCl", "lengths_Å": {"H119–Cl129": 1.28}, "stiff_vibrations_per_cm": [2973], "bonded_neighbours_Å": {"H119": "Cl129 1.28", "Cl129": "H119 1.28"}, "bader_charges_e": {"H119": 0.28, "Cl129": -0.28}, "homo_lumo_gap_eV": {"r²SCAN+rVV10": 7.8, "HSE06-D3(BJ)": 8.31}}]}, "structures": {"about": "Positions in Å of the reacting groups and the atoms that hold them, with the vacuum along +z. The slab is periodic in its plane, so two bonded atoms may be printed a cell apart. The minima and saddles are r²SCAN+rVV10's.", "the path's start": "Hf91 2.15 9.02 14.46; Hf98 2.64 12.98 14.74; Hf100 -1.11 6.89 14.80; Hf107 -0.61 10.84 15.15; O116 1.16 9.95 16.04; H119 1.29 9.66 16.95; O122 2.48 12.66 16.88; H125 3.41 12.52 17.14; Ga127 1.42 12.07 18.33; Cl128 1.17 13.73 19.64; Cl129 2.50 10.32 19.00; Cl130 -0.67 11.35 17.84", "saddle 1": "Hf91 2.17 9.01 14.42; Hf98 2.64 12.95 14.76; Hf100 -1.11 6.89 14.82; Hf107 -0.66 10.85 15.10; O116 1.12 9.86 16.09; H119 0.78 9.02 16.68; O122 2.43 12.26 16.81; H125 3.28 12.35 17.27; Ga127 1.52 10.80 17.73; Cl128 2.94 10.60 19.30; Cl129 0.56 8.22 18.19; Cl130 -0.58 11.50 17.84", "saddle 2": "Hf91 2.14 9.02 14.46; Hf98 2.65 12.97 14.73; Hf100 -1.13 6.90 14.87; Hf107 -0.65 10.85 15.09; O116 1.03 9.76 16.14; H119 0.38 8.65 16.81; O122 2.49 12.34 16.84; H125 3.37 12.36 17.23; Ga127 1.52 10.89 17.53; Cl128 2.67 10.07 19.12; Cl129 -0.28 7.56 17.48; Cl130 -0.60 11.43 17.89", "the path's end": "Hf91 2.13 9.03 14.48; Hf98 2.65 12.98 14.73; Hf100 -1.13 6.88 14.85; Hf107 -0.63 10.84 15.10; O116 1.07 9.87 16.09; H119 0.19 8.40 17.06; O122 2.48 12.42 16.85; H125 3.38 12.43 17.23; Ga127 1.54 10.93 17.51; Cl128 2.69 10.07 19.09; Cl129 -0.44 7.40 17.63; Cl130 -0.58 11.42 17.93"}, "notes_on_the_results": {"doubts": ["The path's start lies 0.67 eV above the adsorbed complex. No path up to it was converged, so a higher saddle may lie there. Or a much easier way may start from that complex."]}, "run_times": ["search for the step's paths with the learned potential PET-MAD and D3(BJ) (130 atoms): 5,478 s on 16 vCPUs (AMD EPYC).", "first guesses at the step's saddles with the learned potential PET-MAD and D3(BJ) (130 atoms): 580 s on 16 vCPUs (AMD EPYC).", "searches for saddles and their ends with a learned potential, and not DFT, 3 runs (130 atoms): 31 to 206 s each on one shared H100.", "turning groups about their bonds, with no energies: 3 s on 4 vCPUs (AMD EPYC).", "relaxations with a learned potential, and not DFT, 2 runs (128 to 130 atoms): 23 to 29 s each on one shared H100.", "checks of the proposed structures with the learned potential PET-MAD and D3(BJ), 2 runs (130 atoms): 32 to 442 s each on 8 vCPUs (AMD EPYC, Intel Xeon).", "r²SCAN+rVV10 relaxation in VASP, with the learned potential PET-MAD choosing the steps, 11 runs (126 to 130 atoms): 402 to 2,537 s each on 32 vCPUs (AMD EPYC, Intel Xeon).", "r²SCAN+rVV10 single point in VASP, after a rough start in RPBE, 16 runs (126 to 130 atoms): 392 to 921 s each on 32 vCPUs (AMD EPYC, Intel Xeon).", "r²SCAN+rVV10 relaxation of a molecule in VASP, with the learned potential PET-MAD choosing the steps, 2 runs (2 to 4 atoms): 66 to 239 s each on 8 vCPUs (AMD EPYC, Intel Xeon).", "r²SCAN+rVV10 single point of a molecule in VASP, after a rough start in RPBE, 2 runs (2 to 4 atoms): 124 to 196 s each on 8 vCPUs (AMD EPYC, Intel Xeon).", "r²SCAN+rVV10 search for saddles and their ends in VASP, with the learned potential PET-MAD choosing the steps (130 atoms): 27,907 s on 32 vCPUs (AMD EPYC).", "search for the lowest product with the learned potential PET-MAD and D3(BJ) (130 atoms): 577 s on 16 vCPUs (AMD EPYC).", "rev-vdW-DF2 single point of a molecule in VASP, after a rough start in RPBE, 2 runs (2 to 4 atoms): 29 to 91 s each on 8 vCPUs (AMD EPYC, Intel Xeon).", "RPBE single point of a molecule in VASP, after a rough start in RPBE, 2 runs (2 to 4 atoms): 16 to 43 s each on 8 vCPUs (AMD EPYC, Intel Xeon).", "HSE06-D3(BJ) single point of a molecule in VASP, after a rough start in RPBE, 2 runs (2 to 4 atoms): 20 to 60 s each on 8 vCPUs (AMD EPYC, Intel Xeon).", "rev-vdW-DF2 single point in VASP, after a rough start in RPBE, 7 runs (126 to 130 atoms): 396 to 1,236 s each on 16 vCPUs (AMD EPYC, Intel Xeon).", "RPBE single point in VASP, after a rough start in RPBE, 7 runs (126 to 130 atoms): 434 to 943 s each on 16 vCPUs (AMD EPYC, Intel Xeon).", "HSE06-D3(BJ) single point in VASP, after a rough start in RPBE, 7 runs (126 to 130 atoms): 943 to 2,466 s each on 32 vCPUs (AMD EPYC, Intel Xeon).", "r²SCAN+rVV10 force constants by finite differences in VASP, 7 runs (126 to 130 atoms): 5,485 to 20,116 s each on 32 vCPUs (AMD EPYC, Intel Xeon).", "r²SCAN+rVV10 force constants by finite differences in VASP, 2 runs (2 to 4 atoms): 231 to 1,591 s each on 8 vCPUs (AMD EPYC, Intel Xeon)."]}